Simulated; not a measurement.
{"formula": "TiTaN", "space_group": "P3m1", "property": "electron–phonon coupling and superconductivity", "method": {"name": "Harmonic phonons and their coupling to the electrons by linear response in r²SCAN, without spin–orbit coupling, and then the isotropic Eliashberg equations, with an assumed μ* of 0.13, the conventional value (arXiv:cond-mat/9604124), which we take at the phonons' root mean square energy", "program": "dft", "known_error": "In our tests on 39 superconductors it gave 0.3 to 5.5 times the measured transition temperature, and typically 1.3 times, on 20 its λ was typically 1.5 times the value inferred from experiment, and a few metals that hardly superconduct, or don't, got transitions of up to 12 K."}, "notes": ["The mesh of phonons stands for a supercell 12 Å wide. The electrons' smearing of 0.4 eV, with which the phonons were calculated, can hide a weak charge-density wave. For the sums over the Fermi surface, the phonons and their coupling were interpolated onto a much denser mesh.", "Spin–orbit coupling is left out, which may matter with Ta.", "A transition temperature of zero means that none was found down to 0.1 K."], "values": {"electron_phonon_coupling_lambda": 0.21, "lambda_by_the_element_that_moves": {"Ti": 0.07, "Ta": 0.09, "N": 0.05}, "three_lowest_branches_share_of_lambda_percent": 44, "most_strongly_coupled_share_of_the_zone_that_gives_half_of_lambda_percent": 28, "superconducting_temperature_K": 0.0, "superconducting_temperature_at_other_mu_star_K": {"0.10": 0, "0.16": 0}, "superconducting_temperature_anisotropic_K": 0.0, "sommerfeld_coefficient_with_phonon_enhancement_mJ_per_K2_per_mol_of_formula_units": 2.1, "states_of_both_spins_at_fermi_level_per_eV_per_atom": 0.25, "plasma_energy_eV": 3.4, "root_mean_square_fermi_speed_1e6_m_per_s": 0.47, "coupling_weighted_logarithmic_mean_phonon_energy_meV": 26, "coupling_weighted_root_mean_square_phonon_energy_meV": 38, "lambda_times_mean_square_phonon_energy_meV2": 320, "phonon_energy_below_which_half_of_lambda_lies_meV": 24, "highest_phonon_energy_meV": 73}, "structure": {"cell": {"a": 3.026, "c": 4.837}, "sites": [["Ti", "1a", 0, 0, 0], ["Ta", "1b", "1/3", "2/3", 0.4926], ["N", "1c", "2/3", "1/3", 0.7601]], "relaxed_in": "r²SCAN", "starting_structure": "a calculated one from the Alexandria database"}, "ground_state": {"method": "r²SCAN", "program": "dft", "energy_above_hull_meV_per_atom": 42, "magnetic_order": "none"}, "notes_on_the_results": {"notes": ["With an eighth of the points on the mesh for the Fermi surface, λ comes out 1% higher. The full mesh's density of states is within 3% of the converged one. The phonons' own mesh wasn't refined. At q = (0, 0, 0.5) and q = (0.5, 0, 0.5) in the reciprocal axes of the cell that is given, where a distortion would double the primitive cell, the phonons are merely interpolated, so an instability there could be missed."]}, "run_times": {"this_property": ["r²SCAN single point (3 atoms, 320 k-points): 4 s on 4 vCPUs (Intel Xeon Platinum 8488C).", "r²SCAN relaxation, 2 runs (3 atoms): 14 s (6,776 k-points, 3 steps) and 16 s (1,176 k-points, 4 steps) on 4 vCPUs (Intel Xeon).", "r²SCAN DFPT electron–phonon coupling with its ground state, Boltzmann resistivity and Eliashberg equations (3 atoms, 972 k-points, 36-point q-mesh, 36,000-point fine k- and q-mesh): 21 min on 16 vCPUs (AMD EPYC).", "Together these used 5.7 vCPU-hours."]}}